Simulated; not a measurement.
{"formula": "VTeSe", "space_group": "P-1", "property": "electric field gradients and quadrupole couplings", "method": {"name": "r²SCAN+rVV10", "program": "dft", "known_error": "In our tests on 74 crystals, none a known magnet or with a U, 83 quadrupole couplings lay typically 10% from the measured ones, but small ones can be far off, and in four salts with nearly degenerate d orbitals Fe's Mössbauer splittings were mostly 1.6 to 3 times too large."}, "notes": ["The gradients are for atoms at rest. Vzz is the tensor's principal value of largest size. A coupling is the size of eQVzz/h, for the isotope's tabulated quadrupole moment Q (Stone, IAEA, INDC(NDS)-0833, 2021). A site's number counts its element's sites in the structure's order.", "Spin–orbit coupling is left out, which can move the gradients at and beside Te. In our tests it moved some heavy elements' by next to nothing, and Bi's in Bi₂Se₃ by over half.", "The gradients are those of the magnetic state, whose order, uneven filling of the orbitals or slight distortion can give a site a gradient or an asymmetry that the structure's symmetry forbids. Where it makes a site's atoms differ, the largest is given. An NQR line leaves out the hyperfine field of that order, which would split it.", "The remaining notes are on the crystal's structure and ground state.", "Without a U, r²SCAN+rVV10 can turn an insulating sulfide or selenide with moments into a metal, as r²SCAN did GaV₄S₈ in our tests, though most such metals had no gap in HSE06 either.", "r²SCAN+rVV10 can give a metal moments that are too large, or that the real one lacks, and can choose the wrong order."], "caution": "Some of these results are doubtful; see the notes after them.", "structure": {"cell": {"a": 6.112, "b": 6.585, "c": 7.014, "alpha": 91.39, "beta": 90.22, "gamma": 92.1}, "sites": [["V", "2i", 0.2352, 0.0012, 0.3825], ["V", "2i", 0.2356, 0.9892, 0.8556], ["Te", "2i", 0.0918, 0.2801, 0.6337], ["Te", "2i", 0.4078, 0.743, 0.118], ["Se", "2i", 0.0976, 0.2246, 0.1314], ["Se", "2i", 0.4114, 0.7751, 0.6203]], "relaxed_in": "r²SCAN+rVV10", "starting_structure": "a calculated one from the Alexandria database"}, "values": {"sites": {"V1": {"Vzz_1e21_V_per_m2": -3.35, "asymmetry": 0.07, "Vzz_axis": "at 46° to its shortest bond (to Se)", "isotope": "51V", "quadrupole_coupling_size_MHz": 4.22, "highest_NQR_line_MHz": 0.903}, "V2": {"Vzz_1e21_V_per_m2": -1.89, "asymmetry": 0.93, "Vzz_axis": "at 51° to its shortest bond (to Se)", "isotope": "51V", "quadrupole_coupling_size_MHz": 2.38, "highest_NQR_line_MHz": 0.462}, "Te1": {"Vzz_1e21_V_per_m2": -19.4, "asymmetry": 0.21}, "Te2": {"Vzz_1e21_V_per_m2": -19.7, "asymmetry": 0.43}, "Se1": {"Vzz_1e21_V_per_m2": -9.53, "asymmetry": 0.54}, "Se2": {"Vzz_1e21_V_per_m2": -9.67, "asymmetry": 0.44}}}, "ground_state": {"method": "r²SCAN+rVV10", "program": "dft", "energy_above_hull_meV_per_atom": 116, "magnetic_order": "antiferromagnetic", "kind_of_order_is_decided_in_this_method": false}, "notes_on_the_results": {"notes": ["By Löwdin's projections, V1's d orbitals hold 3.84 electrons, and dxy + dx²−y² − (dxz + dyz)/2 − dz² is −0.09, with z along the axis of Vzz; V2's d orbitals hold 3.82 electrons, and dxy + dx²−y² − (dxz + dyz)/2 − dz² is 0.00, with z along the axis of Vzz. These counts move charge from anions to cations, so they compare only between sites with like neighbours, and to about 0.03 electron. A positive imbalance makes Vzz more positive, but uneven p orbitals, which aren't counted, often outweigh it.", "At Te1, Te2, Se1 and Se2, a coarser mesh of k-points may change the gradient by up to a quarter, or by 0.04 × 10²¹ V/m² where it is small.", "Where the asymmetry is near 1, Vzz's sign and axis say little.", "The remaining notes are on the crystal's structure and ground state.", "The crystal's relaxation began in space group P2_1/c with 12 atoms in the primitive cell, and didn't keep that symmetry.", "Another structure of this formula, one from Alexandria in space group C2/m, lies 39 meV per atom below the crystal.", "The magnetic order is undecided, since the lowest states are too close to rank with confidence.", "Against the structure on which the magnetic orders were first compared, the lowest one's relaxation strains the crystal by up to 2.0% and shifts atoms by up to 0.18 Å."]}, "run_times": {"this_property": ["r²SCAN+rVV10 single point with electric field gradients (24 atoms, 360 k-points, spin-polarised): 7.2 min on 32 vCPUs (Intel Xeon).", "r²SCAN+rVV10 single point with electric field gradients (24 atoms, 160 k-points, spin-polarised): 3.1 min on 16 vCPUs (Intel Xeon).", "r²SCAN+rVV10 single point (24 atoms, 192 k-points, spin-polarised): 5.2 min on 16 vCPUs (Intel Xeon).", "Together these used 6.1 vCPU-hours."]}}